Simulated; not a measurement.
{"formula": "AuGeSe", "space_group": "Pca2_1", "property": "plasma frequency and Fermi velocity", "method": {"name": "r²SCAN", "program": "The DFT code and BoltzTraP2 26.3.1", "known_error": "In our tests on 28 metals, its plasma frequencies missed the measured ones by 13% in the median and were mostly too high, most of all in the magnets Fe and FeSn, at 1.7 and 2.6 times the measured."}, "notes": ["BoltzTraP2 interpolated the bands from 164 irreducible k-points. The sums over the Fermi surface are at 300 K, without spin–orbit coupling. The plasma frequency is Drude's, unscreened. All electrons are taken to have one mean free path λ, which isn't calculated. Correlations that make electrons heavier are left out."], "values": {"plasma_frequency_eV": 3.33, "rms_fermi_velocity_1e5_m_per_s": 4.2, "resistivity_times_mean_free_path_1e-16_ohm_m2": 21.8, "lowest_plasma_frequency_eV": 2.86, "highest_plasma_frequency_eV": 3.8, "resistivity_times_mean_free_path_along_best_axis_1e-16_ohm_m2": 17.8, "resistivity_times_mean_free_path_along_worst_axis_1e-16_ohm_m2": 30.1}, "structure": {"cell": {"a": 6.286, "b": 6.363, "c": 6.332}, "sites": [["Au", "4a", 0.0108, 0.2352, 0], ["Ge", "4a", 0.1096, 0.1321, 0.383], ["Se", "4a", 0.1142, 0.6383, 0.1047]], "relaxed_in": "r²SCAN", "starting_structure": "a calculated one from the Alexandria database"}, "ground_state": {"method": "r²SCAN", "program": "dft", "energy_above_hull_meV_per_atom": 38, "magnetic_order": "none"}, "notes_on_the_results": {"notes": ["The plasma frequency is 3.80 eV along c, 3.25 along b and 2.86 along a, with a root mean square of 3.33. On their own k-mesh, these sums have 0.51 states per eV and atom at the Fermi level.", "The resistivity times λ is 17.8 × 10⁻¹⁶ Ω m² along c, 20.7 along b and 30.1 along a, with a harmonic mean of 21.8."]}, "run_times": {"this_property": ["r²SCAN single point with band energies, 3 runs (12 atoms, 200 k-points): from 18 s (bands at 66 k-points) to 30 s (bands at 320 k-points) on 16 vCPUs (AMD EPYC), summing to 72 s.", "BoltzTraP2, band interpolation and Boltzmann transport, 2 runs (12 atoms, 4 bands): 3 s (164 irreducible k-points) and 4 s (66 irreducible k-points) on 4 vCPUs (AMD EPYC).", "Together these used 20 vCPU-minutes."]}}